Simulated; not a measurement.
{"formula": "Cd2ZnTe2Se", "space_group": "Cmc2_1", "property": "Pockels effect", "method": {"name": "r²SCAN perturbation theory for χ⁽²⁾, the Raman tensors and the Born charges, and r²SCAN+rVV10 finite displacements for the vibrations at Γ, in a clamped cell at 0 K and at low optical frequency", "program": "The DFT code, with our own scripts for combining those by Veithen, Gonze and Ghosez's formula", "known_error": "In our tests on three crystals whose gaps in r²SCAN are under 1.5 eV, CdSe's r was 0.9 times the measured one, GaAs's 1.4 times, and CuCl's had the wrong sign."}, "notes": ["r is in Voigt's notation, with x, y and z along a, b and c. Symmetry gives the entries that aren't listed, and all change sign in the inverted crystal.", "Each largest value is over all polarisations of the light and directions of the field. The field's sense, which isn't given, is the one that makes r positive, and its parts' signs follow that.", "A field E changes the refractive index n by −n³rE/2.", "The values leave out spin–orbit coupling.", "The remaining notes are on the crystal's structure and ground state.", "The gap in r²SCAN+rVV10 is typically 20 to 30% too narrow, by our tests.", "With spin–orbit coupling a gap in r²SCAN+rVV10 is usually too narrow, so it needn't be nearer the real one than the gap without."], "structure": {"cell": {"a": 13.283, "b": 7.594, "c": 7.158}, "sites": [["Cd", "8b", 0.1564, 0.1779, 0], ["Zn", "4a", 0, 0.3558, 0.4768], ["Te", "8b", 0.1562, 0.1794, 0.6063], ["Se", "4a", 0, 0.3562, 0.1321]], "relaxed_in": "r²SCAN+rVV10", "starting_structure": "a calculated one from the Alexandria database"}, "values": {"largest_r_pm_per_V": 4.34, "largest_n3r_pm_per_V": 82.8, "largest_n3r_over_the_permittivity_along_the_field_pm_per_V": 7.89, "of_the_largest_r": {"light_polarised": "along c", "field": "along c", "electrons_part_pm_per_V": 3.71, "ions_part_pm_per_V": 0.63, "clamped_permittivity_along_the_field": 10.5, "vibrations_that_give_most": [{"frequency_cm-1": 211, "part_pm_per_V": 0.27, "kinetic_energy": "58% on Se and 41% on Zn"}, {"frequency_cm-1": 185, "part_pm_per_V": 0.18, "kinetic_energy": "48% on Se, 30% on Zn and 13% on Te"}, {"frequency_cm-1": 69, "part_pm_per_V": 0.16, "kinetic_energy": "47% on Zn, 32% on Se and 17% on Cd"}]}, "r_pm_per_V": {"r33": 4.34, "r13": -2.18, "r23": -2.15, "r42": -1.98, "r51": -1.94}, "electrons_parts_pm_per_V": {"r33": 3.71, "r13": -1.58, "r23": -1.58, "r42": -1.57, "r51": -1.61}, "ions_parts_pm_per_V": {"r33": 0.63, "r13": -0.6, "r23": -0.57, "r42": -0.41, "r51": -0.34}, "refractive_indices_for_light_polarised": {"along a": 2.692, "along b": 2.663, "along c": 2.672}}, "ground_state": {"method": "r²SCAN+rVV10", "program": "dft", "energy_above_hull_meV_per_atom": 30, "magnetic_order": "none"}, "notes_on_the_results": {"notes": ["The electrons' response keeps r²SCAN's own gap, which is about 1.4 eV on its k-mesh, though a mesh can miss the band edges. The cell is clamped, as above its acoustic resonances, so the part that a piezoelectric strain adds is left out.", "The product n³r is largest for about the same light and field as r.", "The ratio of n³r to the clamped permittivity along the field is largest for about the same light and field as r."]}, "run_times": {"this_property": ["r²SCAN DFPT Raman tensors and χ⁽²⁾ with their ground state (12 atoms, 36 k-points, 392-point k-mesh for the density and further k-points of its own for the field's response): 16 min on 16 vCPUs (AMD EPYC).", "r²SCAN+rVV10 finite-difference Γ-point phonons with their ground state (12 atoms, 72 k-points): 3.7 min on 16 vCPUs (AMD EPYC).", "r²SCAN DFPT permittivity and Born charges with their ground state (12 atoms, 72 k-points, 6×6×6 k-mesh for the density and further k-points of its own for the field's response): 8.9 min on 4 vCPUs (Intel Xeon 6975P-C).", "Together these used 5.7 vCPU-hours."]}}